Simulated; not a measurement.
{"formula": "Ba2Pd6BiAs", "space_group": "R-3m", "property": "electric field gradients and quadrupole couplings", "method": {"name": "r²SCAN", "program": "dft", "known_error": "In our tests on 74 crystals, 83 quadrupole couplings of various elements lay typically 10% from the measured ones, and within 25% four times in five, though small ones can be far off."}, "notes": ["The gradients are for atoms at rest. Vzz is the tensor's principal value of largest size. A coupling is the size of eQVzz/h, for the isotope's tabulated quadrupole moment Q (Stone, IAEA, INDC(NDS)-0833, 2021, and for Bi arXiv:2503.19488). The gradients are calculated with harder PAW data than usual, which can change the gradients at elements other than Bi by about a tenth.", "Spin–orbit coupling is left out, which can move the gradients at and beside Bi. In our tests it moved some heavy elements' by next to nothing, and Bi's in Bi₂Se₃ by over half."], "caution": "Some of these results are doubtful; see the notes after them.", "values": {"sites": {"Ba": {"Vzz_1e21_V_per_m2": -1.55, "asymmetry": 0.0, "isotope": "137Ba", "quadrupole_coupling_size_MHz": 8.82, "highest_NQR_line_MHz": 4.41}, "Pd": {"Vzz_1e21_V_per_m2": null}, "Bi": {"Vzz_1e21_V_per_m2": -20.2, "asymmetry": 0.0, "Vzz_axis": "along c", "isotope": "209Bi", "quadrupole_coupling_size_MHz": 206, "highest_NQR_line_MHz": 34.3}, "As": {"Vzz_1e21_V_per_m2": 6.51, "asymmetry": 0.0, "isotope": "75As", "quadrupole_coupling_size_MHz": 49.0, "highest_NQR_line_MHz": 24.5}}}, "structure": {"cell": {"a": 6.729, "c": 18.097}, "sites": [["Ba", "6c", 0, 0, 0.2787], ["Pd", "18h", 0.1404, 0.8596, 0.1179], ["Bi", "3a", 0, 0, 0], ["As", "3b", 0, 0, 0.5]], "relaxed_in": "r²SCAN", "starting_structure": "a calculated one from the Alexandria database"}, "ground_state": {"method": "r²SCAN", "program": "dft", "energy_above_hull_meV_per_atom": 62, "magnetic_order": "none"}, "notes_on_the_results": {"notes": ["In 10²¹ V/m², Vzz comes out as +6.1 (asymmetry 0.89) at Pd. That isn't given as a value, since it's what is left of large parts that cancel, on which our codes have disagreed.", "By Löwdin's projections, Bi's p orbital along the axis of Vzz holds 1.19 electrons, and the two across it 1.18 each on average. These counts move charge from anions to cations, so they compare only between sites with like neighbours, and to about 0.03 electron. In our tests an imbalance of under 0.2 electron followed the gradient poorly.", "At Ba and As, a coarser mesh of k-points may change the gradient by up to a quarter, or by 0.04 × 10²¹ V/m² where it is small.", "Where the asymmetry is near 1, Vzz's sign and axis say little."]}, "run_times": {"this_property": ["r²SCAN single point with electric field gradients, 2 runs (10 atoms, 800 eV cutoff): 36 s (1,024 k-points) and 66 s (12×12×12 k-mesh) on 16 vCPUs (AMD EPYC).", "r²SCAN single point (10 atoms, 432 k-points): 37 s on 4 vCPUs (AMD EPYC).", "Together these used 30 vCPU-minutes."]}}